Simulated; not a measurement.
{"formula": "C10H4ClNO2S2", "space_group": "Pnma", "property": "effective masses", "method": {"name": "r²SCAN+rVV10 without spin–orbit coupling or phonons, as the bare bands' conductivity masses, averaged over each edge's carriers at 300 K", "program": "The DFT code and BoltzTraP2 26.3.1", "known_error": "We have no test on crystals of molecules, whose masses depend strongly on the functional, and whose real carriers often hop as small polarons."}, "notes": ["A carrier's mass is the harmonic mean over directions.", "The distance to the next band is the least at one k-point, among the states within 0.1 eV of the edge.", "Values are capped at 50 mₑ. A heavier mass is only rough, and the interpolation's noise can make it far too light.", "Coordinates of k are in the reciprocal axes of the conventional cell."], "caution": "The crystal's structure or ground state is in some doubt; see the notes after the results.", "values": {"electron_mass_mₑ": 2.1, "electron_masses_by_direction_mₑ": {"along b": 0.91, "along c": 3.2, "along a": "over 50"}, "electron_density_of_states_mass_mₑ": 5.5, "effective_density_of_conduction_states_at_300_K_per_cm3": 3.2e+20, "conduction_bottom_at": "near k = (0.08, 0.46, 0.46)", "distance_to_the_next_conduction_band_eV": 0.0, "hole_mass_mₑ": 2.3, "hole_masses_by_direction_mₑ": {"along c": 1.3, "along b": 3.5, "along a": 3.9}, "hole_density_of_states_mass_mₑ": 2.1, "effective_density_of_valence_states_at_300_K_per_cm3": 7.8e+19, "valence_top_at": "Γ", "distance_to_the_next_valence_band_eV": 0.0}, "structure": {"cell": {"a": 19.712, "b": 5.749, "c": 8.286}, "sites": [["C", "4c", 0.0074, 0.25, 0.0596], ["C", "4c", 0.0111, 0.25, 0.3962], ["C", "4c", 0.0692, 0.25, 0.1405], ["C", "4c", 0.0708, 0.25, 0.3083], ["C", "4c", 0.3174, 0.25, 0.1714], ["C", "4c", 0.3202, 0.25, 0.3488], ["C", "4c", 0.3819, 0.25, 0.4358], ["C", "4c", 0.3865, 0.25, 0.0851], ["C", "4c", 0.4469, 0.25, 0.3532], ["C", "4c", 0.4487, 0.25, 0.1832], ["H", "4c", 0.0059, 0.25, 0.9289], ["H", "4c", 0.012, 0.25, 0.527], ["H", "4c", 0.1158, 0.25, 0.0711], ["H", "4c", 0.1186, 0.25, 0.3724], ["O", "4c", 0.2644, 0.25, 0.0966], ["O", "4c", 0.3869, 0.25, 0.9383], ["N", "4c", 0.3772, 0.25, 0.5953], ["S", "4c", 0.2491, 0.25, 0.4589], ["S", "4c", 0.3028, 0.25, 0.6713], ["Cl", "4c", 0.148, 0.25, 0.7265]], "relaxed_in": "r²SCAN+rVV10", "starting_structure": "a measured one from the Crystallography Open Database"}, "ground_state": {"method": "r²SCAN+rVV10", "program": "dft", "energy_above_hull_meV_per_atom": 330, "magnetic_order": "none"}, "notes_on_the_results": {"notes": ["Electrons, whose edge lies at a point near k = (0.08, 0.46, 0.46): 0.91 mₑ along b, 3.18 along c and 360 along a, with a harmonic mean of 2.12. Their density-of-states mass, with all bands and valleys, is 5.45 mₑ. Two bands meet at the edge, to within 5 meV.", "The remaining notes are on the crystal's structure and ground state.", "In our tests on crystals of molecules, so narrow a gap in r²SCAN+rVV10 was typically 25 to 40% narrower than HSE06's, which may itself be too narrow."]}, "run_times": {"this_property": ["r²SCAN+rVV10 single point with band energies, 6 runs (80 atoms, 12 k-points): from 11 s (bands at 1 k-point) to 2.9 min (bands at 125 k-points) on 16 vCPUs (Intel Xeon), summing to 11 min.", "BoltzTraP2, band interpolation and Boltzmann transport (80 atoms, 14 bands, 263 irreducible k-points): 5 s on 4 vCPUs (AMD EPYC).", "Together these used 3.0 vCPU-hours."]}}